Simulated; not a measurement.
{"material": "amorphous SiO₂/largely crystalline HfO₂ with an oxide layer of 75% Nb and 25% B", "family": "dipole layers between amorphous silica and largely crystalline hafnia", "design": {"dopant": "Nb", "codopant": "B", "share": 25}, "added_cations_1e14_per_cm2": {"B": 1.81, "Nb": 5.44}, "method": "Learned potentials made this structure. NEP89 quenched the two films, and PET-MAD relaxed them, and then, with every mass set to 25 u, melted the middle of the stack at 5000 K, held it at 3200 K for 4.5 ps, cooled it to 1400 K in 9 ps and then to 100 K, and relaxed it. r²SCAN at 500 eV (PAW, Γ point, dipole correction) then relaxed it for up to 12 steps, towards 0.12 eV/Å. Atoms tagged 0 stayed where the potentials put them, and those tagged 2 moved as one body. The undoped stacks' and crystalline oxides' values were calculated beforehand in the DFT code, with the same PAW files. A threshold shift is the vacuum step of a blank, which is the same stack with a layer of HfO₂, less this stack's.", "check_against_measurements": "This method missed its check: for six elements, differences between mean shifts were 0.32 V off, where 0.25 was allowed and predicting no change gives 0.44. That supports a large change's direction, and not its size. The other quantities are unchecked. No measured shift was compared for B. No measured shift was compared for Nb.", "limits": "There is no silicon channel, gate metal or fixed charge, and the layer was put at the interface by hand. The potentials have no explicit long-range electrostatics. PET-MAD's energies favour large dipoles more than r²SCAN's do, so it probably exaggerates differences between layers. The slab's free faces can set its gap. The melt's height is fixed by an assumed volume for each oxide, which the added thickness mostly repeats.", "note": "This is one small glass. Its step scatters from glass to glass by 0.6 to 1.2 V, depending on the layer, so only the mean of many is a prediction. A state's shares are as the DFT code divides it among the atoms, and another division would give other shares.", "zero_of_the_shifts": "The blank only adds HfO₂ to HfO₂, which should shift nothing, yet its vacuum step lies 0.26 ± 0.05 V from that of the stack with no layer, for an unknown cause. So the zero of these shifts is unsure by about that much, and those from the blank were mostly more negative than the measured ones. This layer's mean shift is negative from the blank and positive from the stack with no layer, so the calculation doesn't show which way it moves a threshold.", "threshold_shift_of_all_cells_V": {"mean": -0.247, "standard_error": 0.063, "cells": 122, "mean_from_the_stack_with_no_layer": 0.011}, "r2SCAN": {"vacuum_step_hafnia_less_silica_eV": -1.052, "slab_gap_eV": 3.271, "highest_filled_state_shares": {"O": 0.95, "Si": 0.0, "Hf": 0.04, "Nb": 0.0, "B": 0.0}, "lowest_empty_state_shares": {"O": 0.32, "Si": 0.0, "Hf": 0.04, "Nb": 0.64, "B": 0.0}, "threshold_shift_V": 0.505, "largest_force_left_eV_per_angstrom": 0.057, "dopants": {"B": {"effective_coordination_number": 2.98, "oxygen_bond_angstrom": 1.364, "share_of_its_oxygens_on_Si": 0.83, "share_of_its_oxygens_on_Hf": 0.17}, "Nb": {"effective_coordination_number": 5.09, "oxygen_bond_angstrom": 1.957, "share_of_its_oxygens_on_Si": 0.2, "share_of_its_oxygens_on_Hf": 0.68}}, "Si_O_Si_bridges": 41, "oxygens_on_one_Si": 14, "O_O_bonds": 0}, "structure_from_the_learned_potentials": {"cell_angstrom": [10.5, 10.5, 30.0], "elements": "O O Si Si O O O O O Si O O O Si Si Si O O Si O Si O O Si O Si O Si O O O O O O O Si Si O Si O Si Si Si O O O Si Si O Si O O O O Si O O Si O O O O O O Si O O O O O Si O Hf O O O O Hf Hf Hf O O O O O Hf O Hf O Hf O O O O Hf Hf O O Hf O O O Hf Hf Hf O O O O Hf O O Hf O O Hf Hf O O O O O O O O Hf O Hf O O O O Hf O O O Hf Hf O Hf O O Hf O O O O Nb O O Nb Nb B Nb O O O O O B O O O O Nb O O Nb O O", "tags": "01011100010100111110101100111011011000000010000101000001101110110101001122121222111121212111222212121112122211222112112212211112111212212221121211111111111111111111111111", "positions_angstrom": [[4.548, 9.423, 6.501], [9.84, 3.37, 9.617], [1.286, 8.733, 9.11], [0.161, 2.003, 10.036], [1.683, 4.579, 17.071], [3.493, 1.15, 11.012], [8.358, 1.677, 8.671], [8.595, 7.397, 7.965], [8.01, 4.345, 7.776], [4.569, 6.806, 10.468], [7.079, 8.586, 6.012], [9.702, 0.792, 10.514], [4.397, 6.359, 8.888], [4.321, 5.8, 7.392], [6.828, 7.69, 12.241], [2.434, 1.708, 12.122], [9.077, 8.659, 10.244], [0.08, 6.918, 15.606], [8.458, 5.214, 11.429], [0.946, 1.65, 8.653], [9.391, 7.313, 9.372], [2.76, 8.645, 8.423], [5.906, 1.184, 9.886], [5.61, 4.193, 11.706], [8.089, 6.135, 5.785], [7.242, 4.876, 6.432], [2.221, 0.608, 13.254], [4.456, 1.918, 9.973], [8.892, 8.681, 14.377], [6.336, 0.711, 5.529], [5.869, 7.775, 10.914], [3.136, 7.392, 11.033], [6.229, 2.314, 7.569], [7.543, 9.13, 12.446], [4.939, 5.625, 11.484], [0.662, 1.818, 7.043], [0.393, 9.435, 6.436], [3.767, 2.085, 8.503], [6.037, 2.273, 5.971], [2.039, 2.406, 6.467], [8.977, 3.139, 8.24], [6.831, 1.205, 8.569], [10.032, 9.79, 10.952], [0.237, 0.528, 6.137], [6.647, 10.227, 7.948], [4.456, 2.57, 5.83], [3.451, 2.866, 7.086], [1.412, 7.653, 15.026], [1.895, 8.942, 5.994], [2.695, 6.921, 12.558], [9.952, 2.892, 6.958], [6.951, 3.549, 5.46], [3.434, 4.455, 7.368], [9.718, 8.455, 5.842], [8.378, 7.651, 6.377], [4.78, 3.336, 10.635], [1.145, 2.248, 11.275], [3.227, 8.516, 6.849], [9.849, 9.722, 12.546], [1.406, 7.486, 13.372], [1.031, 4.161, 13.915], [3.613, 6.975, 6.521], [9.617, 2.554, 14.574], [7.152, 4.309, 11.17], [6.135, 9.835, 6.451], [8.969, 5.919, 10.073], [0.512, 7.299, 9.287], [8.087, 6.56, 12.32], [0.296, 9.447, 8.049], [5.799, 5.492, 6.826], [9.928, 3.976, 13.817], [1.097, 9.51, 10.518], [1.384, 0.17, 23.011], [5.219, 8.924, 22.531], [4.794, 7.066, 17.192], [0.016, 0.174, 24.483], [8.319, 6.268, 16.84], [9.221, 1.92, 24.111], [1.383, 7.17, 23.009], [9.221, 8.918, 24.113], [1.581, 9.192, 15.379], [4.397, 9.275, 15.3], [1.317, 0.202, 20.921], [6.359, 7.172, 13.734], [5.264, 7.173, 24.49], [5.471, 8.931, 20.46], [8.076, 0.17, 24.539], [10.402, 5.468, 20.451], [2.496, 1.92, 22.727], [6.863, 7.336, 17.79], [0.853, 3.654, 20.857], [6.392, 9.222, 18.694], [0.016, 7.173, 24.484], [8.076, 3.67, 24.538], [3.968, 8.918, 24.114], [6.632, 7.17, 23.016], [6.383, 7.138, 20.88], [10.468, 5.426, 22.526], [2.905, 0.146, 15.07], [7.744, 1.92, 22.727], [4.042, 3.554, 16.768], [6.574, 0.181, 20.862], [0.024, 1.728, 20.338], [1.383, 3.67, 23.01], [5.005, 1.694, 20.359], [8.075, 7.169, 24.54], [5.264, 0.172, 24.488], [7.745, 5.421, 22.726], [4.358, 1.789, 14.869], [5.104, 5.652, 20.293], [7.746, 8.919, 22.727], [5.264, 3.672, 24.49], [3.968, 5.419, 24.116], [0.672, 2.083, 18.582], [6.294, 1.664, 18.792], [3.969, 1.919, 24.116], [2.388, 2.646, 17.843], [3.725, 5.263, 18.845], [10.469, 8.924, 22.527], [5.218, 5.425, 22.532], [1.327, 7.2, 20.919], [0.016, 3.671, 24.482], [2.823, 3.671, 24.538], [2.47, 1.134, 16.671], [9.143, 3.634, 17.285], [7.414, 3.628, 18.868], [6.75, 3.411, 16.746], [6.633, 0.169, 23.016], [3.477, 2.42, 19.458], [5.992, 3.684, 20.59], [4.864, 5.333, 15.387], [2.824, 0.17, 24.538], [2.341, 8.923, 20.38], [10.468, 1.925, 22.525], [2.497, 8.92, 22.723], [8.544, 1.964, 19.65], [9.22, 5.42, 24.112], [6.632, 3.67, 23.016], [5.217, 1.925, 22.532], [10.228, 5.352, 16.892], [6.452, 5.545, 18.773], [2.823, 7.17, 24.537], [8.241, 6.931, 14.888], [2.496, 5.42, 22.725], [2.705, 6.832, 15.721], [9.112, 5.009, 14.772], [9.489, 4.302, 12.286], [4.85, 7.503, 15.145], [6.969, 2.127, 14.731], [8.798, 4.524, 19.928], [3.585, 5.418, 16.97], [8.3, 2.381, 15.994], [2.112, 4.199, 13.056], [7.774, 0.274, 18.884], [9.347, 10.199, 19.876], [9.201, 7.24, 20.549], [2.462, 5.334, 12.429], [8.625, 8.588, 18.01], [8.289, 0.824, 17.11], [8.749, 9.213, 13.149], [5.58, 3.811, 13.268], [3.978, 10.302, 20.319], [3.958, 7.606, 20.185], [6.708, 7.895, 15.9], [5.369, 3.236, 15.124], [0.05, 6.362, 18.556], [3.94, 7.369, 13.47], [9.927, 8.332, 19.288], [1.191, 8.904, 18.814], [2.88, 3.098, 12.85]]}, "structure_after_r2SCAN": {"cell_angstrom": [10.5, 10.5, 30.0], "elements": "O O Si Si O O O O O Si O O O Si Si Si O O Si O Si O O Si O Si O Si O O O O O O O Si Si O Si O Si Si Si O O O Si Si O Si O O O O Si O O Si O O O O O O Si O O O O O Si O Hf O O O O Hf Hf Hf O O O O O Hf O Hf O Hf O O O O Hf Hf O O Hf O O O Hf Hf Hf O O O O Hf O O Hf O O Hf Hf O O O O O O O O Hf O Hf O O O O Hf O O O Hf Hf O Hf O O Hf O O O O Nb O O Nb Nb B Nb O O O O O B O O O O Nb O O Nb O O", "tags": "01011100010100111110101100111011011000000010000101000001101110110101001122121222111121212111222212121112122211222112112212211112111212212221121211111111111111111111111111", "positions_angstrom": [[4.548, 9.423, 6.501], [9.833, 3.414, 9.593], [1.286, 8.733, 9.11], [0.177, 2.075, 10.02], [1.303, 4.785, 16.911], [3.524, 1.296, 11.09], [8.358, 1.677, 8.671], [8.595, 7.397, 7.965], [8.01, 4.345, 7.776], [4.431, 6.884, 10.433], [7.079, 8.586, 6.012], [9.743, 0.874, 10.552], [4.397, 6.359, 8.888], [4.321, 5.8, 7.392], [6.672, 7.847, 12.146], [2.405, 1.893, 12.115], [9.081, 8.729, 10.199], [-0.247, 7.104, 15.47], [8.333, 5.354, 11.437], [0.946, 1.65, 8.653], [9.39, 7.359, 9.368], [2.76, 8.645, 8.423], [5.902, 1.231, 9.888], [5.482, 4.327, 11.672], [8.089, 6.135, 5.785], [7.242, 4.876, 6.432], [2.053, 0.783, 13.194], [4.463, 1.989, 9.974], [8.588, 8.892, 14.317], [6.336, 0.711, 5.529], [5.72, 7.87, 10.824], [2.967, 7.47, 10.912], [6.229, 2.314, 7.569], [7.42, 9.276, 12.275], [4.746, 5.732, 11.494], [0.662, 1.818, 7.043], [0.393, 9.435, 6.436], [3.767, 2.085, 8.503], [6.037, 2.273, 5.971], [2.039, 2.406, 6.467], [8.977, 3.139, 8.24], [6.831, 1.205, 8.569], [10.027, 9.848, 10.938], [0.237, 0.528, 6.137], [6.647, 10.227, 7.948], [4.456, 2.57, 5.83], [3.451, 2.866, 7.086], [1.091, 7.829, 14.87], [1.895, 8.942, 5.994], [2.451, 7.046, 12.436], [9.952, 2.892, 6.958], [6.951, 3.549, 5.46], [3.434, 4.455, 7.368], [9.718, 8.455, 5.842], [8.378, 7.651, 6.377], [4.757, 3.453, 10.54], [1.182, 2.438, 11.198], [3.227, 8.516, 6.849], [9.749, 9.776, 12.517], [1.139, 7.619, 13.22], [0.849, 4.294, 13.892], [3.613, 6.975, 6.521], [9.408, 2.715, 14.584], [7.019, 4.483, 11.15], [6.135, 9.835, 6.451], [8.929, 6.002, 10.1], [0.512, 7.299, 9.287], [7.928, 6.708, 12.305], [0.296, 9.447, 8.049], [5.799, 5.492, 6.826], [9.742, 4.123, 13.818], [1.085, 9.535, 10.508], [0.795, 0.503, 22.896], [4.63, 9.257, 22.417], [4.471, 7.278, 17.046], [-0.573, 0.507, 24.369], [7.944, 6.426, 16.746], [8.632, 2.253, 23.996], [0.794, 7.503, 22.895], [8.632, 9.251, 23.999], [1.259, 9.37, 15.218], [4.092, 9.442, 15.217], [0.775, 0.526, 20.803], [6.124, 7.391, 13.618], [4.675, 7.506, 24.375], [4.967, 9.233, 20.33], [7.487, 0.503, 24.424], [9.905, 5.808, 20.334], [1.907, 2.253, 22.612], [6.527, 7.563, 17.684], [0.357, 3.981, 20.749], [6.051, 9.448, 18.617], [-0.572, 7.506, 24.37], [7.487, 4.004, 24.423], [3.379, 9.252, 24.0], [6.044, 7.503, 22.901], [5.85, 7.448, 20.774], [9.88, 5.759, 22.412], [2.61, 0.314, 15.032], [7.155, 2.253, 22.613], [3.667, 3.776, 16.656], [6.032, 0.5, 20.75], [-0.458, 2.088, 20.222], [0.795, 4.003, 22.895], [4.488, 2.024, 20.259], [7.486, 7.502, 24.426], [4.675, 0.505, 24.374], [7.156, 5.754, 22.612], [4.138, 1.904, 14.887], [4.603, 5.952, 20.179], [7.158, 9.252, 22.613], [4.676, 4.005, 24.375], [3.379, 5.752, 24.001], [0.225, 2.367, 18.463], [5.789, 2.002, 18.69], [3.38, 2.252, 24.002], [1.945, 2.893, 17.692], [3.272, 5.564, 18.693], [9.88, 9.257, 22.412], [4.629, 5.758, 22.418], [0.753, 7.575, 20.8], [-0.573, 4.004, 24.368], [2.234, 4.004, 24.423], [2.068, 1.35, 16.566], [8.76, 3.877, 17.241], [6.951, 3.94, 18.764], [6.408, 3.66, 16.642], [6.044, 0.502, 22.902], [2.99, 2.766, 19.35], [5.494, 3.998, 20.519], [4.554, 5.537, 15.269], [2.235, 0.503, 24.424], [1.838, 9.262, 20.256], [9.88, 2.258, 22.41], [1.908, 9.253, 22.609], [8.049, 2.281, 19.614], [8.631, 5.753, 23.997], [6.043, 4.004, 22.901], [4.628, 2.258, 22.417], [9.876, 5.57, 16.824], [5.994, 5.811, 18.688], [2.234, 7.503, 24.422], [7.974, 7.128, 14.815], [1.907, 5.753, 22.611], [2.377, 7.014, 15.572], [8.862, 5.159, 14.718], [9.335, 4.409, 12.277], [4.584, 7.69, 15.018], [6.714, 2.333, 14.68], [8.338, 4.834, 19.793], [3.232, 5.649, 16.819], [8.013, 2.606, 15.94], [1.915, 4.351, 13.018], [7.244, 0.627, 18.828], [8.81, 10.468, 19.72], [8.635, 7.522, 20.298], [2.185, 5.462, 12.308], [8.309, 8.745, 17.736], [7.852, 1.073, 17.078], [8.579, 9.355, 13.054], [5.407, 3.939, 13.222], [3.481, 10.623, 20.154], [3.445, 7.92, 20.059], [6.412, 8.105, 15.789], [5.063, 3.416, 15.075], [-0.294, 6.602, 18.45], [3.683, 7.52, 13.341], [9.473, 8.64, 19.12], [0.746, 9.225, 18.661], [2.766, 3.286, 12.892]]}, "run_times": ["melt and quench of 2 cells with the learned potential PET-MAD, 64 runs (170 atoms): 2,084 to 5,626 s each on 4 vCPUs (AMD EPYC, Intel Xeon).", "r²SCAN relaxation, 126 runs (170 atoms): 123 to 1,141 s each on 16 vCPUs (AMD EPYC, Intel Xeon).", "HSE06 single point, 4 runs (170 atoms): 560 to 1,243 s each on 16 vCPUs (Intel Xeon)."]}